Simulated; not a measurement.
{"property": "hyperfine couplings of a paramagnetic defect, as ESR and ENDOR would see them", "host": "wurtzite AlN", "formula": "AlN", "defect": "Mg on a site of Al next to Zn on a site of Al", "symbol": "Mg_Al–Zn_Al", "charge": 1, "spin_S": "3/2", "method": "Every coupling is calculated by DFT, and not measured, in the plane-wave PAW program VASP 6.6.1 (a patched build), with the tensors as in Szász, Hornos, Marsman and Gali (Phys. Rev. B 88, 075202). Each is under its method's name: the screened hybrid HSE06; DD-PBE0, an unscreened hybrid with a share of 1/ε∞ = 0.236 of exact exchange (with ε∞ from r²SCAN in our DFT code); the meta-GGA r²SCAN; or the GGA PBEsol. With less exact exchange a trapped carrier tends to spread further. The cell has 160 sites, on r²SCAN's lattice from our DFT code, with the Γ point alone, a cutoff of 405 eV and the PAW files Al_GW, Mg_pv, N and Zn_GW. The starting structure and the spin came from an earlier search over sites, shapes and spins, in r²SCAN and HSE06 in our DFT code. HSE06 relaxed it at that spin, aiming at forces under 0.05 eV/Å. Each method was then made self-consistent at that one structure and spin, from HSE06's orbitals. To show the one k-point's error, which is probably smaller in the hybrids, PBEsol was also run on a 2×2×2 Monkhorst–Pack mesh. The contact term includes VASP's perturbative term for the core's polarisation at N, which VASP finds with a GGA's potential in every method. It leaves out the frozen core's polarisation at Al, Mg and Zn. No zero-field splitting is given, since this method can't give one for spins on heavier atoms or on separate anions. The calculation is scalar-relativistic, with no spin–orbit coupling, and so has no g shift and no orbital term. It has no vibrations either. Nuclear spins, moments and abundances are from EasySpin's table, after Stone (IAEA INDC(NDS)-0658 and 0650). For Zn the quadrupole moment is from Stone's later table (INDC(NDS)-0833).", "lab_check": "For nuclei other than transition-metal guests' own, the method passed its check against 73 measured couplings of 45 centres: HSE06's median error in a coupling's size was 7%, with 65 within 30%. DD-PBE0's was 7%, r²SCAN's 10% and PBEsol's 19%. HSE06's median error in 16 measured quadrupole couplings' sizes was 8%, and 58 of 71 centres had the point group of their source's model. Signs weren't checked, and many of the measured values were read from abstracts or from others' tables. Another 8 measured centres have no finished calculation.", "known_error": "In tests in HSE06 on a few centres, the largest coupling of the atom with the most spin changed by up to 7% in a cell twice as large (5 centres, in SiC, AlN, Si₃N₄ and HfO₂), by up to 3% with a higher cutoff and finer grids (9 centres), and by under 1% when relaxed further (10). In the first two of those tests, weaker couplings changed by up to 11% and 6%. All of those were at the Γ point. For five more centres in smaller cells of InGaZnO₄, In₂O₃ and ZnO, three of them at a mean-value point, the higher cutoff and finer grids changed none by over 4%. In narrower gaps the spin reaches further, and the errors are larger: for Se⁺ in Si, in PBEsol, 512 sites on a mesh changed the nearest Si's coupling by about 20%, and a weaker one by over a factor of two. Each PAW file was tested on a few small radicals or free ions, against all-electron X2C in PySCF in the same functional, with the coupling's operator by our own code. Each isotope below has VASP's error in a for the worst test with s-like spin, and for the worst with pure p or d spin, whose a comes from polarisation alone, where there was such a test. Those errors are percentages of the all-electron HSE06 value, and a positive one lies on the side away from zero. With p or d spin, much of r²SCAN's and PBEsol's difference from HSE06 in a is this error in the core's treatment, so b and the atoms' spins compare the functionals more fairly. The field gradients weren't tested in that way. Quadrupole couplings of B, Zn, Ga, Ge and In may be somewhat off. Searching 61 defects again, with three times the random moves, found a lower state at 7 of their 183 stable charges (4%).", "definitions": "Couplings are for H = S·A·I, with the state's whole spin S, and include the sign of the isotope's magnetic moment. The isotropic part a is the contact term. The axial part b is half of the dipolar principal value of largest size, so an axial tensor has a + 2b along its axis and a − b across it. At g = 2, 28.0 MHz splits a line by 1 mT. Vzz is the electric field gradient's principal value of largest size, and η is |Vxx − Vyy|/|Vzz|. In the methods other than HSE06, b and Vzz are from the principal values whose axes lie nearest to HSE06's. An atom's spin is the net spin, in electrons, of all the space that is nearer to it than to any other atom, so a vacancy's is shared among its neighbours. The parts by angular momentum are those within its PAW sphere, which misses much of a diffuse orbital and can take in some of a neighbour's. Places are in Å from the defect's middle. They and the axes are in the Cartesian frame of the primitive cell below. A small v is a vacancy.", "notes": ["Another state, with Sz = 1/2, was relaxed too, and in HSE06 lies 0.02 eV below this one, which is too close to tell which is the ground state. That one has opposed spins, and so is a mixture of spin states, whose own energies usually lie further apart.", "The a of Zn is rough here, as it leaves out the core's polarisation. VASP's term for that is 12% of it in PBEsol.", "The quadrupole coupling of Al may be somewhat too small, through its PAW file."], "structure_in_HSE06": {"in_words": "One Mg lies on a 4-fold site of Al, with 4 N at 1.98 to 2.25 Å. One Zn lies on a 4-fold site of Al, with 4 N at 1.92 to 2.07 Å. Those two atoms are 2.92 Å apart.", "atoms_as_element_x_y_z_spin": ["Mg 0.73 0.44 1.18 0.04", "Zn -0.73 -0.44 -1.18 0.10", "N 0.84 0.51 -1.74 0.06", "N 2.39 -0.54 0.73 0.07", "N 0.72 2.37 0.73 0.06", "N -1.00 -0.57 0.80 0.55", "N -0.85 -2.38 -1.76 0.42", "N -2.50 0.48 -1.77 0.51", "N 0.73 0.43 3.43 0.66"]}, "spin_on_all_atoms_by_element": {"HSE06": {"Al": 0.0, "Mg": 0.04, "N": 2.87, "Zn": 0.1}, "DD-PBE0": {"Al": 0.0, "Mg": 0.04, "N": 2.86, "Zn": 0.1}, "r²SCAN": {"Al": 0.0, "Mg": 0.04, "N": 2.85, "Zn": 0.12}, "PBEsol": {"Al": 0.07, "Mg": 0.03, "N": 2.78, "Zn": 0.12}, "PBEsol on the mesh": {"Al": 0.07, "Mg": 0.03, "N": 2.77, "Zn": 0.12}}, "isotopes": {"⁶⁷Zn": {"I": "5/2", "γ/2π_MHz/T": 2.669, "Q_barn": 0.122, "natural_abundance_percent": 4.1, "tests_on_radicals": {"with s-like spin": {"all_electron_a_in_HSE06_MHz": 577, "VASP's_error_percent": {"HSE06": -2, "r²SCAN": -1, "PBEsol": 0}}, "VASP's_error_in_b_in_HSE06_percent": 3}}, "²⁵Mg": {"I": "5/2", "γ/2π_MHz/T": -2.608, "Q_barn": 0.199, "natural_abundance_percent": 10.0, "tests_on_radicals": {"with s-like spin": {"all_electron_a_in_HSE06_MHz": -177, "VASP's_error_percent": {"HSE06": 0, "r²SCAN": -6, "PBEsol": 0}}, "VASP's_error_in_b_in_HSE06_percent": 1}}, "¹⁴N": {"I": "1", "γ/2π_MHz/T": 3.078, "Q_barn": 0.02044, "natural_abundance_percent": 99.632, "tests_on_radicals": {"with s-like spin": {"all_electron_a_in_HSE06_MHz": 127, "VASP's_error_percent": {"HSE06": 2, "r²SCAN": 13, "PBEsol": 5}}, "with pure p spin": {"all_electron_a_in_HSE06_MHz": 26.2, "VASP's_error_percent": {"HSE06": 6, "r²SCAN": 67, "PBEsol": 22}}, "VASP's_error_in_b_in_HSE06_percent": 3}}, "²⁷Al": {"I": "5/2", "γ/2π_MHz/T": 11.103, "Q_barn": 0.1466, "natural_abundance_percent": 100.0, "tests_on_radicals": {"with s-like spin": {"all_electron_a_in_HSE06_MHz": 640, "VASP's_error_percent": {"HSE06": -1, "r²SCAN": -5, "PBEsol": 0}}, "with pure p spin": {"all_electron_a_in_HSE06_MHz": -118, "VASP's_error_percent": {"HSE06": 4, "r²SCAN": 11, "PBEsol": -4}}, "VASP's_error_in_b_in_HSE06_percent": 0}}}, "about_the_shells": "No symmetry was imposed on the runs. The approximate point group has those of the crystal's operations that keep the nearby atoms within 0.07 Å (0.2 Å in a flexible network, if its bonds match), and the main spins and their couplings within 15%, in HSE06 or on a mesh if one was run. Spins and tensors are averaged over it, since the supercell and its k-point often have less symmetry than the defect. Where they split like nuclei by more than that, the group found is too low. A shell is the nuclei of one element that lie about as far from the defect's middle and whose principal values match within about 5% of the largest, by symmetry or by chance. Its values are their mean, and its place, neighbours and axis are those of one of them. Only the defect's own atoms, those with the most spin and the most strongly coupled are given, and none that lies nearly as close to the defect's image in the next cell. The values are for one frozen structure, whose spin can be gathered on fewer atoms than ESR finds. A real centre that hops or tunnels between like distortions shows their average, and one on another of the host's sites may differ.", "approximate_point_group": "C1", "shells": [{"nucleus": "⁶⁷Zn", "count": 1, "role": "the defect's own", "place_Å": "-0.73 -0.44 -1.18", "from_the_nearest_atom_with_the_most_spin_Å": 4.92, "neighbours": "4 N at 1.92 to 2.07 Å", "spin_on_each_atom": {"HSE06": 0.1, "DD-PBE0": 0.102, "r²SCAN": 0.115, "PBEsol": 0.121, "PBEsol on the mesh": 0.125}, "spin_in_its_sphere_in_HSE06": {"s": -0.029, "p": 0.05, "d": 0.095}, "isotropic_a_MHz": {"HSE06": -44.8, "DD-PBE0": -44.3, "r²SCAN": -34.1, "PBEsol": -16.9, "PBEsol on the mesh": -17.0}, "axial_b_MHz": {"HSE06": -2.19, "DD-PBE0": -2.19, "r²SCAN": -1.63, "PBEsol": -0.78, "PBEsol on the mesh": -1.28}, "principal_values_in_HSE06_MHz": [-49.2, -43.9, -41.3], "axis_of_b_in_HSE06": "0.81 0.54 -0.24", "quadrupole_coupling_eQVzz/h_MHz": {"HSE06": -29.7, "DD-PBE0": -29.7, "r²SCAN": -25.2, "PBEsol": -19.4, "PBEsol on the mesh": -21.8}, "η_in_HSE06": 0.4}, {"nucleus": "²⁵Mg", "count": 1, "role": "the defect's own", "place_Å": "0.73 0.44 1.18", "from_the_nearest_atom_with_the_most_spin_Å": 2.25, "neighbours": "4 N at 1.98 to 2.25 Å", "spin_on_each_atom": {"HSE06": 0.038, "DD-PBE0": 0.038, "r²SCAN": 0.035, "PBEsol": 0.032, "PBEsol on the mesh": 0.034}, "spin_in_its_sphere_in_HSE06": {"s": -0.005, "p": 0.012, "d": 0.007}, "isotropic_a_MHz": {"HSE06": 4.53, "DD-PBE0": 4.5, "r²SCAN": 3.67, "PBEsol": 2.41, "PBEsol on the mesh": 2.38}, "axial_b_MHz": {"HSE06": -0.58, "DD-PBE0": -0.58, "r²SCAN": -0.55, "PBEsol": -0.46, "PBEsol on the mesh": -0.4}, "principal_values_in_HSE06_MHz": [5.65, 4.58, 3.37], "quadrupole_coupling_eQVzz/h_MHz": {"HSE06": 20.3, "DD-PBE0": 20.1, "r²SCAN": 18.1, "PBEsol": 14.0, "PBEsol on the mesh": 15.3}, "η_in_HSE06": 0.59}, {"nucleus": "¹⁴N", "count": 1, "role": "the one with the most spin in HSE06", "place_Å": "0.73 0.43 3.43", "neighbours": "3 Al at 1.91 Å and 1 Mg at 2.25 Å", "spin_on_each_atom": {"HSE06": 0.658, "DD-PBE0": 0.655, "r²SCAN": 0.543, "PBEsol": 0.384, "PBEsol on the mesh": 0.425}, "spin_in_its_sphere_in_HSE06": {"s": 0.014, "p": 0.433}, "isotropic_a_MHz": {"HSE06": 5.4, "DD-PBE0": 5.18, "r²SCAN": 9.96, "PBEsol": 2.61, "PBEsol on the mesh": 3.07}, "core's_part_of_a_in_HSE06_MHz": -10.3, "axial_b_MHz": {"HSE06": 10.3, "DD-PBE0": 10.2, "r²SCAN": 8.56, "PBEsol": 5.44, "PBEsol on the mesh": 6.28}, "principal_values_in_HSE06_MHz": [25.9, -5.03, -4.68], "axis_of_b_in_HSE06": "-0.04 -0.01 1.00", "quadrupole_coupling_eQVzz/h_MHz": {"HSE06": 5.17, "DD-PBE0": 5.15, "r²SCAN": 4.13, "PBEsol": 2.52, "PBEsol on the mesh": 2.97}, "η_in_HSE06": 0.02}, {"nucleus": "¹⁴N", "count": 1, "place_Å": "-1.00 -0.57 0.80", "from_the_nearest_atom_with_the_most_spin_Å": 3.31, "neighbours": "2 Al at 1.87 Å, 1 Zn at 2.00 Å and 1 Mg at 2.04 Å", "spin_on_each_atom": {"HSE06": 0.552, "DD-PBE0": 0.549, "r²SCAN": 0.513, "PBEsol": 0.463, "PBEsol on the mesh": 0.459}, "spin_in_its_sphere_in_HSE06": {"s": 0.012, "p": 0.372}, "isotropic_a_MHz": {"HSE06": 4.65, "DD-PBE0": 4.43, "r²SCAN": 9.45, "PBEsol": 3.16, "PBEsol on the mesh": 3.25}, "core's_part_of_a_in_HSE06_MHz": -8.94, "axial_b_MHz": {"HSE06": 8.35, "DD-PBE0": 8.31, "r²SCAN": 7.63, "PBEsol": 5.69, "PBEsol on the mesh": 5.84}, "principal_values_in_HSE06_MHz": [21.3, -4.37, -3.04], "axis_of_b_in_HSE06": "0.43 0.27 0.86", "quadrupole_coupling_eQVzz/h_MHz": {"HSE06": 4.79, "DD-PBE0": 4.77, "r²SCAN": 4.18, "PBEsol": 2.98, "PBEsol on the mesh": 3.26}, "η_in_HSE06": 0.16}, {"nucleus": "¹⁴N", "count": 1, "place_Å": "-2.50 0.48 -1.77", "from_the_nearest_atom_with_the_most_spin_Å": 6.12, "neighbours": "3 Al at 1.89 to 1.92 Å and 1 Zn at 2.07 Å", "spin_on_each_atom": {"HSE06": 0.51, "DD-PBE0": 0.507, "r²SCAN": 0.431, "PBEsol": 0.344, "PBEsol on the mesh": 0.356}, "spin_in_its_sphere_in_HSE06": {"s": 0.012, "p": 0.347}, "isotropic_a_MHz": {"HSE06": 4.87, "DD-PBE0": 4.69, "r²SCAN": 8.51, "PBEsol": 2.89, "PBEsol on the mesh": 3.08}, "core's_part_of_a_in_HSE06_MHz": -8.33, "axial_b_MHz": {"HSE06": 8.04, "DD-PBE0": 8.0, "r²SCAN": 6.75, "PBEsol": 4.79, "PBEsol on the mesh": 5.08}, "principal_values_in_HSE06_MHz": [20.9, -3.53, -2.79], "axis_of_b_in_HSE06": "0.76 -0.54 0.36", "quadrupole_coupling_eQVzz/h_MHz": {"HSE06": 4.69, "DD-PBE0": 4.67, "r²SCAN": 3.93, "PBEsol": 2.97, "PBEsol on the mesh": 3.15}, "η_in_HSE06": 0.07}, {"nucleus": "¹⁴N", "count": 1, "place_Å": "-0.85 -2.38 -1.76", "from_the_nearest_atom_with_the_most_spin_Å": 6.11, "neighbours": "3 Al at 1.88 to 1.92 Å and 1 Zn at 2.02 Å", "spin_on_each_atom": {"HSE06": 0.421, "DD-PBE0": 0.419, "r²SCAN": 0.364, "PBEsol": 0.307, "PBEsol on the mesh": 0.313}, "spin_in_its_sphere_in_HSE06": {"s": 0.01, "p": 0.29}, "isotropic_a_MHz": {"HSE06": 4.44, "DD-PBE0": 4.24, "r²SCAN": 7.24, "PBEsol": 2.69, "PBEsol on the mesh": 2.76}, "core's_part_of_a_in_HSE06_MHz": -7.0, "axial_b_MHz": {"HSE06": 6.64, "DD-PBE0": 6.61, "r²SCAN": 5.67, "PBEsol": 4.37, "PBEsol on the mesh": 4.44}, "principal_values_in_HSE06_MHz": [17.7, -2.61, -1.78], "axis_of_b_in_HSE06": "-0.19 0.88 0.43", "quadrupole_coupling_eQVzz/h_MHz": {"HSE06": 3.94, "DD-PBE0": 3.94, "r²SCAN": 3.37, "PBEsol": 2.76, "PBEsol on the mesh": 2.78}, "η_in_HSE06": 0.08}, {"nucleus": "²⁷Al", "count": 2, "place_Å": "0.73 2.30 3.84", "from_the_nearest_atom_with_the_most_spin_Å": 1.91, "neighbours": "4 N at 1.87 to 1.91 Å", "spin_on_each_atom": {"HSE06": -0.004, "DD-PBE0": -0.004, "r²SCAN": -0.004, "PBEsol": 0.0, "PBEsol on the mesh": 0.0}, "spin_in_its_sphere_in_HSE06": {"s": -0.003, "p": -0.005, "d": 0.004}, "isotropic_a_MHz": {"HSE06": -8.52, "DD-PBE0": -8.45, "r²SCAN": -7.45, "PBEsol": -4.99, "PBEsol on the mesh": -5.41}, "axial_b_MHz": {"HSE06": 0.37, "DD-PBE0": 0.37, "r²SCAN": 0.26, "PBEsol": 0.23, "PBEsol on the mesh": 0.25}, "principal_values_in_HSE06_MHz": [-9.03, -8.75, -7.79], "axis_of_b_in_HSE06": "0.07 0.94 0.34", "quadrupole_coupling_eQVzz/h_MHz": {"HSE06": 5.48, "DD-PBE0": 5.47, "r²SCAN": 4.78, "PBEsol": 4.25, "PBEsol on the mesh": 4.39}, "η_in_HSE06": 0.49}, {"nucleus": "²⁷Al", "count": 1, "place_Å": "-0.89 -0.51 3.85", "from_the_nearest_atom_with_the_most_spin_Å": 1.91, "neighbours": "4 N at 1.87 to 1.91 Å", "spin_on_each_atom": {"HSE06": -0.003, "DD-PBE0": -0.003, "r²SCAN": -0.003, "PBEsol": 0.002, "PBEsol on the mesh": 0.001}, "spin_in_its_sphere_in_HSE06": {"s": -0.003, "p": -0.004, "d": 0.004}, "isotropic_a_MHz": {"HSE06": -8.16, "DD-PBE0": -8.07, "r²SCAN": -6.73, "PBEsol": -3.92, "PBEsol on the mesh": -4.4}, "axial_b_MHz": {"HSE06": 0.42, "DD-PBE0": 0.43, "r²SCAN": 0.34, "PBEsol": 0.32, "PBEsol on the mesh": 0.31}, "principal_values_in_HSE06_MHz": [-8.61, -8.55, -7.31], "axis_of_b_in_HSE06": "0.80 0.44 -0.40", "quadrupole_coupling_eQVzz/h_MHz": {"HSE06": 5.43, "DD-PBE0": 5.42, "r²SCAN": 4.7, "PBEsol": 4.18, "PBEsol on the mesh": 4.26}, "η_in_HSE06": 0.29}], "agreement_between_methods": {"about": "Each is against HSE06. The overlap is 1 − Σ|s − s′|/Σ(|s| + |s′|) over all atoms, and is 1 where their spins are the same. The counts and the mean are over the shells above that have a principal value of 5 MHz or more in HSE06, and the mean is of the changes' sizes, in the principal value whose axis lies nearest to that of HSE06's largest. DD-PBE0 has nearly HSE06's share of exact exchange in this host, so their agreement is little test.", "DD-PBE0": {"overlap_of_the_atoms'_spins": 1.0, "shells_with_the_same_sign_of_a": "8 of 8", "same_strongest_shell": true, "mean_change_in_the_largest_principal_value_percent": 1}, "r²SCAN": {"overlap_of_the_atoms'_spins": 0.9, "shells_with_the_same_sign_of_a": "8 of 8", "same_strongest_shell": true, "mean_change_in_the_largest_principal_value_percent": 13}, "PBEsol": {"overlap_of_the_atoms'_spins": 0.78, "shells_with_the_same_sign_of_a": "8 of 8", "same_strongest_shell": true, "mean_change_in_the_largest_principal_value_percent": 44}}, "host_crystal": {"space_group": "P6_3mc", "primitive_cell_Å": ["3.1071 0.0000 0.0000", "-1.5536 2.6908 0.0000", "0.0000 0.0000 4.9789"], "supercell_matrix": [[-4, 0, 0], [1, -2, 2], [2, 5, 0]], "nearest_image_Å": 12.4}, "run_times": ["a rough start in PBEsol or PBEsol+U, an HSE06 relaxation, and the couplings in HSE06 and then in the three other methods, and in PBEsol on a mesh, in VASP (160 atoms): 4,499 s on 16 vCPUs (AMD EPYC).", "a rough start in PBEsol or PBEsol+U and an HSE06 relaxation of the other state, in VASP (160 atoms): 5,349 s on 16 vCPUs (AMD EPYC)."]}